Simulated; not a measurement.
{"formula": "Cu2ZnSnTe2Se2", "space_group": "C2", "property": "refractive index and optical absorption", "method": {"name": "r²SCAN+rVV10 by independent particles, moved to HSE06's gap, without excitons, local fields, phonons or spin–orbit coupling", "program": "dft"}, "notes": ["The remaining notes are on the crystal's structure and ground state.", "r²SCAN+rVV10 puts Cu's and Ag's filled d levels too high, so such a compound's gap is typically 0.6 to 1.1 eV too narrow, and can close."], "caution": "Some of these results are doubtful; see the notes after them.", "values": {"refractive_index_at_589_nm": null, "onset_of_direct_absorption_at_1_per_μm_eV": null}, "structure": {"cell": {"a": 13.128, "b": 5.882, "c": 5.869, "beta": 116.36}, "sites": [["Cu", "4c", 0.25, 0, 0.2766], ["Zn", "2a", 0, 0.5186, 0], ["Sn", "2b", 0, 0.9775, 0.5], ["Te", "4c", 0.1383, 0.2591, 0.8968], ["Se", "4c", 0.1333, 0.7389, 0.3715]], "relaxed_in": "r²SCAN+rVV10", "starting_structure": "a calculated one from the Open Quantum Materials Database"}, "ground_state": {"method": "r²SCAN+rVV10", "program": "dft", "energy_above_hull_meV_per_atom": 36, "magnetic_order": "none"}, "notes_on_the_results": {"notes": ["The unshifted direct gap is under 0.15 eV. The dipoles grow as one over that gap, and a shift doesn't shrink them, so the absorption near the edge can be far too high. So none of the figures in these notes is given as a value.", "Optical spectrum by independent particles, in the DFT code with r²SCAN+rVV10, without excitons, local fields, phonons or spin–orbit coupling. Every transition is moved up by 0.53 eV, which makes the least direct gap 0.60 eV, as in HSE06. That is also its band gap.", "The transition across r²SCAN+rVV10's least direct gap, at Γ, is allowed: its Kane energy 2|p|²/m is 1.05 eV, as a mean over polarisations. Another strong one lies only 0.06 eV higher, and isn't counted.", "Averaged over polarisations, absorption reaches 1 per μm (10⁴ cm⁻¹) at 0.61 eV, which is 0.02 eV above the band gap of 0.60 eV, and 10 per μm at 1.43 eV. At 589 nm (2.10 eV) it is 22 per μm.", "The polarisations' onsets lie close together: their spread, from where one reaches 1 per μm to where all do, is 0.05 eV.", "Up to 8 eV, the mean ε₂ has peaks of 8.3 at 1.7 eV, 6.7 at 3.2 eV, 11 at 4.4 eV and 10 at 5.4 eV.", "With the ions held, the mean permittivity is 12.12 in the static limit, for a long-wave index of 3.48 and a birefringence of 0.323. At 589 nm the mean refractive index is 2.86 (2.84 at 23° from a, 2.79 along b and 2.97 at 49° from c), with a birefringence of 0.181. That photon's energy lies above the direct gap, so the index there is the real part of a complex one, and can change fast with the wavelength. The mean index doesn't rise from 656 nm to 486, where it is 3.11 and 2.93, so it has no Abbe number.", "Sunlight (AM1.5G) offers 62.3 mA/cm² above the band gap of 0.60 eV, of which a film 500 nm thick on a mirror, with no reflection at its front, absorbs 61.6. With only the radiative loss of a perfect absorber with that gap, the film's efficiency would be 18.6%.", "The shift exceeds the gap that it corrects, so the strength of the absorption near the edge is uncertain."], "on_the_method": {"known_error": "Our tests don't cover a spectrum that fails its checks."}}, "run_times": {"this_property": ["HSE06 single point with band energies, 2 runs (8 atoms, 75 k-points): 27 s (bands at 1 k-point) and 34 s (bands at 5 k-points) on 16 vCPUs (AMD EPYC).", "HSE06 single point (8 atoms, 75 k-points): 88 s on 16 vCPUs (AMD EPYC).", "r²SCAN+rVV10 single point with independent-particle optics, 2 runs (8 atoms, 288 k-points): 24 s (1 k-point for the optics, 11 empty bands) and 6.4 min (38 empty bands) on 16 vCPUs (AMD EPYC).", "Together these used 2.5 vCPU-hours."]}}